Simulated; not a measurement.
{"material": "amorphous P₀.₈Sc₀.₂O₂.₃ on GaN", "family": "amorphous insulators on GaN and silicon carbide", "design": {"channel": "GaN", "host": "P", "guest": "Sc", "share": 0.2, "nitrogen": 0}, "what": "one cell of amorphous P₀.₈Sc₀.₂O₂.₃", "formula": "Sc7O78P27", "method": "Quenched from the melt with the learned potential PET-MAD, which also gave the vibrations, and relaxed with its cell in r²SCAN (our DFT code). The gap with vibrations is from one snapshot, so its difference from the gap at rest is noisy. A gap is at Γ. It passes over one filled level for every 20 anions, and up to as many empty ones that are spread over fewer than ten atoms. The optical permittivity is from r²SCAN in VASP.", "check_against_measurements": {"summary": "Barriers for holes were compared with 18 photoemission values from three groups, mostly of simple oxides on GaN. A change of insulator within one group's values was 0.63 eV off, against 1.03 eV for predicting no change, but among the metal oxides alone it was hardly better than predicting no change. Barriers for electrons failed the same check (1.6 eV off, no better than no change), and oxynitrides, the interface's own dipole and the other properties are unchecked.", "properties": {"barrier for holes": {"bar": "missed, with an error in a change of 0.63 eV, where 0.5 was allowed and predicting no change gives 1.03", "least_change_taken_as_resolved": "0.65 eV"}}, "failed": {"barrier for electrons": "an error in a change of 1.63 eV, against a bar of 0.50 and 1.60 for predicting no change"}}, "known_limit": "Against 12 measured cases on GaN and SiC, ten of this method's conduction edges were within about 0.8 eV, as often high as low. MgO's was about 3 eV too low, and that of an oxide of Al and Ti 1.5 eV too high. So a change in the barrier for electrons between insulators was no better than predicting none.", "caveats": ["By our own rule, a cell is partly crystallised if its cations' strongest Bragg peak is over half a perfect crystal's. Glassy ones have 0.15 to 0.4 of it, and some lie between.", "The hybrid's gaps of these glasses can miss those of real films by about 2 eV either way. Silica's is 9.9 eV against a measured 8.9 (Afanas'ev and Stesmans, 2000), and MgO's barriers on GaN are 2.3 eV for holes and 0.1 for electrons, against a measured 1.2 and 2.8 (Supardan and colleagues, 2019)."], "quench_ps": 13.8, "partly_crystallised": false, "density_g_cm3": 2.129, "optical_permittivity_zz": 2.152, "gap_ev": {"r2scan": 5.147, "hse06": 6.564, "dielectric_dependent_pbe0": 9.584, "dielectric_dependent_pbe0_with_vibrations": 9.143}, "cations": {"P": {"anions_around": 3.963, "median_bond_angstrom": 1.556}, "Sc": {"anions_around": 5.571, "median_bond_angstrom": 2.073}}, "largest_force_left_ev_angstrom": 0.024, "structure_from_learned_potential": {"lattice_angstrom": [[12.421, 0.0, 0.0], [0.0, 12.421, 0.0], [0.0, 0.0, 12.421]], "sites_fractional": [["O", 0.41, 0.2338, 0.6282], ["P", 0.9017, 0.0765, 0.9576], ["P", 0.1181, 0.2841, 0.653], ["P", 0.0095, 0.6223, 0.7511], ["P", 0.2721, 0.3254, 0.8323], ["O", 0.4254, 0.7363, 0.421], ["O", 0.7907, 0.995, 0.4264], ["O", 0.8022, 0.719, 0.9153], ["P", 0.3195, 0.1241, 0.9449], ["O", 0.387, 0.8958, 0.5283], ["O", 0.4037, 0.4649, 0.6409], ["O", 0.0981, 0.7104, 0.7204], ["P", 0.4697, 0.1742, 0.3078], ["O", 0.0506, 0.7872, 0.9172], ["O", 0.6009, 0.6512, 0.3863], ["O", 0.767, 0.9295, 0.1928], ["O", 0.2471, 0.9915, 0.6304], ["O", 0.1157, 0.6796, 0.5221], ["O", 0.4101, 0.1678, 0.0046], ["P", 0.6072, 0.0788, 0.7061], ["Sc", 0.5103, 0.3446, 0.7144], ["Sc", 0.1146, 0.0321, 0.5364], ["P", 0.8248, 0.9709, 0.7635], ["P", 0.3671, 0.475, 0.5272], ["O", 0.8461, 0.0753, 0.0703], ["O", 0.229, 0.3071, 0.7128], ["O", 0.5577, 0.888, 0.4263], ["O", 0.7008, 0.6714, 0.7402], ["O", 0.7924, 0.3368, 0.3989], ["P", 0.2384, 0.1058, 0.2991], ["O", 0.9032, 0.6946, 0.7354], ["P", 0.7984, 0.7313, 0.8], ["O", 0.9239, 0.99, 0.7046], ["O", 0.2563, 0.7849, 0.6332], ["O", 0.0257, 0.5078, 0.1425], ["O", 0.7752, 0.7122, 0.483], ["O", 0.4406, 0.6036, 0.2644], ["O", 0.114, 0.1683, 0.6158], ["O", 0.7438, 0.5243, 0.4032], ["O", 0.3639, 0.1035, 0.2831], ["P", 0.87, 0.3202, 0.9413], ["O", 0.5977, 0.1937, 0.7395], ["P", 0.4363, 0.9621, 0.8335], ["P", 0.6964, 0.6284, 0.4654], ["O", 0.7964, 0.5135, 0.6671], ["O", 0.9243, 0.4667, 0.4865], ["O", 0.2103, 0.415, 0.8837], ["O", 0.456, 0.1798, 0.441], ["Sc", 0.0971, 0.4706, 0.9915], ["P", 0.8644, 0.9901, 0.1705], ["O", 0.3692, 0.3593, 0.4701], ["O", 0.6072, 0.4853, 0.7418], ["O", 0.2401, 0.0466, 0.9924], ["O", 0.3918, 0.3407, 0.8261], ["O", 0.2602, 0.5251, 0.5057], ["P", 0.0184, 0.4542, 0.2483], ["O", 0.5553, 0.3353, 0.5459], ["O", 0.825, 0.9972, 0.8883], ["O", 0.0192, 0.5718, 0.8583], ["O", 0.2114, 0.0932, 0.4168], ["O", 0.5753, 0.0432, 0.5953], ["O", 0.8247, 0.2859, 0.5932], ["O", 0.204, 0.2246, 0.2606], ["O", 0.73, 0.0424, 0.7197], ["O", 0.8933, 0.1723, 0.4431], ["O", 0.8856, 0.08, 0.2675], ["O", 0.1143, 0.3612, 0.558], ["P", 0.1218, 0.2645, 0.1677], ["P", 0.4736, 0.6286, 0.3724], ["P", 0.686, 0.5557, 0.6858], ["O", 0.4703, 0.2804, 0.26], ["O", 0.9957, 0.0066, 0.4247], ["O", 0.0797, 0.8694, 0.5848], ["O", 0.5505, 0.0011, 0.7915], ["O", 0.0127, 0.0339, 0.9551], ["O", 0.6938, 0.1816, 0.4739], ["P", 0.8446, 0.4508, 0.3994], ["Sc", 0.901, 0.393, 0.6921], ["P", 0.8904, 0.0531, 0.3907], ["O", 0.6394, 0.5794, 0.5679], ["O", 0.4557, 0.541, 0.4623], ["O", 0.3927, 0.8922, 0.7317], ["O", 0.9843, 0.3615, 0.9633], ["O", 0.032, 0.3269, 0.2417], ["O", 0.3624, 0.0637, 0.8321], ["O", 0.8925, 0.4645, 0.2848], ["O", 0.778, 0.8512, 0.7563], ["O", 0.1537, 0.6359, 0.0192], ["O", 0.8343, 0.362, 0.8301], ["O", 0.0125, 0.5381, 0.6618], ["P", 0.7953, 0.2415, 0.486], ["P", 0.121, 0.7505, 0.0044], ["P", 0.3179, 0.8964, 0.6326], ["Sc", 0.0969, 0.5138, 0.5035], ["O", 0.164, 0.8324, 0.0813], ["O", 0.1718, 0.3494, 0.099], ["O", 0.0715, 0.1674, 0.1197], ["O", 0.0845, 0.497, 0.34], ["O", 0.2445, 0.2142, 0.8874], ["O", 0.1929, 0.0207, 0.2282], ["P", 0.4524, 0.2742, 0.5228], ["P", 0.4897, 0.8192, 0.4985], ["O", 0.5611, 0.0937, 0.3018], ["O", 0.7922, 0.3251, 0.0289], ["P", 0.1293, 0.7632, 0.607], ["O", 0.5332, 0.7674, 0.5944], ["Sc", 0.6312, 0.0318, 0.4338], ["Sc", 0.1157, 0.9976, 0.085], ["O", 0.9732, 0.9405, 0.1525], ["O", 0.4411, 0.8969, 0.9293], ["O", 0.8874, 0.1879, 0.9075], ["O", 0.0298, 0.3064, 0.7335]]}, "structure_after_r2scan": {"lattice_angstrom": [[12.662, -0.201, -0.068], [-0.201, 11.912, 0.396], [-0.068, 0.396, 12.424]], "sites_fractional": [["O", 0.4015, 0.2284, 0.628], ["P", 0.897, 0.0515, 0.9732], ["P", 0.1123, 0.2903, 0.6523], ["P", 0.9985, 0.6197, 0.7465], ["P", 0.2671, 0.3323, 0.823], ["O", 0.4296, 0.7496, 0.4119], ["O", 0.7982, 0.0033, 0.4494], ["O", 0.776, 0.6848, 0.8882], ["P", 0.3105, 0.1218, 0.9472], ["O", 0.3926, 0.891, 0.5392], ["O", 0.3951, 0.4703, 0.6175], ["O", 0.0951, 0.7081, 0.7298], ["P", 0.4833, 0.1695, 0.3183], ["O", 0.0216, 0.7779, 0.9262], ["O", 0.5973, 0.6642, 0.357], ["O", 0.7881, 0.8861, 0.232], ["O", 0.2634, 0.0034, 0.6307], ["O", 0.1322, 0.6883, 0.5332], ["O", 0.3889, 0.1731, 0.0164], ["P", 0.6088, 0.0873, 0.7248], ["Sc", 0.4987, 0.3535, 0.7051], ["Sc", 0.1277, 0.0405, 0.5361], ["P", 0.8226, 0.9762, 0.7717], ["P", 0.3612, 0.477, 0.5023], ["O", 0.8409, 0.0349, 0.0841], ["O", 0.2243, 0.3216, 0.7029], ["O", 0.5753, 0.8738, 0.474], ["O", 0.7062, 0.6794, 0.6919], ["O", 0.7789, 0.3678, 0.4193], ["P", 0.2553, 0.1014, 0.2971], ["O", 0.9017, 0.7018, 0.7253], ["P", 0.7898, 0.7246, 0.7772], ["O", 0.9185, 0.0091, 0.7138], ["O", 0.2585, 0.79, 0.6584], ["O", 0.0244, 0.5061, 0.1285], ["O", 0.7666, 0.7413, 0.4532], ["O", 0.4294, 0.6409, 0.2424], ["O", 0.1133, 0.1711, 0.6185], ["O", 0.7573, 0.5597, 0.3542], ["O", 0.3776, 0.1033, 0.2804], ["P", 0.8699, 0.3043, 0.959], ["O", 0.5946, 0.2076, 0.7446], ["P", 0.4386, 0.9613, 0.8494], ["P", 0.6991, 0.6468, 0.4277], ["O", 0.7918, 0.5019, 0.6579], ["O", 0.924, 0.5121, 0.4634], ["O", 0.2055, 0.42, 0.8728], ["O", 0.4535, 0.1706, 0.4472], ["Sc", 0.0951, 0.4637, 0.9812], ["P", 0.8732, 0.9637, 0.1965], ["O", 0.3637, 0.3534, 0.4579], ["O", 0.5998, 0.4934, 0.7121], ["O", 0.231, 0.0341, 0.9883], ["O", 0.3844, 0.3513, 0.8178], ["O", 0.2572, 0.5259, 0.473], ["P", 0.021, 0.4527, 0.2392], ["O", 0.5461, 0.337, 0.5404], ["O", 0.8276, 0.9708, 0.8993], ["O", 0.998, 0.5569, 0.8533], ["O", 0.2286, 0.0887, 0.4152], ["O", 0.5786, 0.0422, 0.6187], ["O", 0.8499, 0.2846, 0.5957], ["O", 0.2192, 0.2239, 0.2538], ["O", 0.7302, 0.0596, 0.7457], ["O", 0.8842, 0.198, 0.4211], ["O", 0.8824, 0.0721, 0.2728], ["O", 0.0993, 0.3708, 0.5533], ["P", 0.1298, 0.2623, 0.1679], ["P", 0.4703, 0.6469, 0.3503], ["P", 0.6872, 0.5554, 0.6534], ["O", 0.4995, 0.2814, 0.2677], ["O", 0.9986, 0.0335, 0.4365], ["O", 0.0884, 0.878, 0.5942], ["O", 0.5537, 0.0079, 0.8179], ["O", 0.0081, 0.0181, 0.9733], ["O", 0.6992, 0.189, 0.4948], ["P", 0.8463, 0.4752, 0.3827], ["Sc", 0.8981, 0.3888, 0.7133], ["P", 0.8911, 0.0667, 0.3984], ["O", 0.6551, 0.5717, 0.5288], ["O", 0.4523, 0.5418, 0.4321], ["O", 0.4047, 0.8996, 0.7401], ["O", 0.9862, 0.3421, 0.9676], ["O", 0.0463, 0.3223, 0.2426], ["O", 0.3675, 0.066, 0.8434], ["O", 0.8969, 0.4479, 0.2741], ["O", 0.7736, 0.8557, 0.7478], ["O", 0.1571, 0.6313, 0.9941], ["O", 0.8272, 0.353, 0.8493], ["O", 0.0028, 0.5402, 0.6565], ["P", 0.7999, 0.255, 0.492], ["P", 0.1078, 0.7426, 0.9986], ["P", 0.3279, 0.903, 0.643], ["Sc", 0.0941, 0.5273, 0.4901], ["O", 0.1524, 0.819, 0.0788], ["O", 0.1756, 0.3516, 0.0913], ["O", 0.0776, 0.1594, 0.1282], ["O", 0.083, 0.5062, 0.3266], ["O", 0.2395, 0.2116, 0.8775], ["O", 0.2099, 0.0109, 0.2319], ["P", 0.4454, 0.2704, 0.521], ["P", 0.484, 0.8016, 0.5164], ["O", 0.5679, 0.0818, 0.3258], ["O", 0.805, 0.306, 0.0547], ["P", 0.138, 0.7682, 0.6203], ["O", 0.4955, 0.7188, 0.6069], ["Sc", 0.6408, 0.0292, 0.4634], ["Sc", 0.1171, 0.9892, 0.0985], ["O", 0.9849, 0.9288, 0.1836], ["O", 0.4361, 0.8839, 0.9433], ["O", 0.8762, 0.1692, 0.9239], ["O", 0.031, 0.3048, 0.7376]]}, "run_times": ["r²SCAN and HSE06 on the channel's crystal in our DFT code (4 atoms): 11 s on 16 vCPUs (Intel Xeon).", "melt, quench and vibrations of the glass with PET-MAD, 6 runs (112 atoms): 2,142 to 3,061 s each on 4 vCPUs (AMD EPYC).", "r²SCAN relaxation of the glass in our DFT code, 5 runs (112 atoms): 196 to 743 s each on 16 vCPUs (AMD EPYC, Intel Xeon).", "levels of the glass in our DFT code, once with HSE06 and twice with dielectric-dependent PBE0, 5 runs (112 atoms): 290 to 446 s each on 16 vCPUs (AMD EPYC, Intel Xeon).", "r²SCAN relaxation of the glass in our DFT code, with no result: 1,686 s on 16 vCPUs (Intel Xeon).", "melt and quench of the insulator on the channel with PET-MAD, 10 runs (289 atoms): 898 to 2,564 s each on 16 vCPUs (AMD EPYC, Intel Xeon).", "r²SCAN relaxation of the stack in our DFT code, 10 runs (379 atoms): 426 to 1,773 s each on 16 vCPUs (AMD EPYC, Intel Xeon)."]}